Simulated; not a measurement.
{"molecule": "InH(NEt2)", "what": "The cross section and rate for the ionisation of (diethylamido)hydridoindium by electrons, with its polarisability, in the gas", "formula": "C4H11InN", "ligands": {"NEt2": "diethylamido"}, "about": "Each species is calculated as one molecule in vacuum, in its lowest form found. Molecules are chosen to fill series, and some have never been made.", "series": ["The ions of MH(NEt2), in the gas", "The ions of In(NEt2)X, in the gas", "The ions of InHX, in the gas"], "method": {"structure": "The lowest form found of the neutral, a doublet, from starts that the learned potential OrbMol-v2 proposed. It was relaxed in ωB97X-D3(BJ), in PySCF.", "cross_section": "The binary-encounter-Bethe (BEB) model of Kim and Rudd (Phys. Rev. A 50, 3954), a formula with no fitted constant, on the binding and kinetic energies of Hartree–Fock orbitals from PySCF 2.15.1. Those are in def2-TZVP. The level with the largest share (100%) of the orbital that ωB97X-D3(BJ)'s ion lacks is moved to ωB97M-V's vertical ionisation energy, as is any that lies above that, and the others keep Hartree–Fock's energies, which are often too deep. The rates depend strongly on those levels, so they're rougher than the peak. It's the total over all the ions that a collision gives, but leaves out excitation followed by autoionisation. Orbitals of like energies are listed together. Atoms beyond Ne have that basis uncontracted, and SBKJC core potentials, after Huo and Kim (Chem. Phys. Lett. 319, 576). Ionisation from those cores is left out.", "on_G₀W₀'s_levels": "The same sum, on ωB97X-D3(BJ)'s orbitals in that basis, with their binding energies from PySCF's G₀W₀ (density-fitted, by analytic continuation), and with no level moved. Each estimates a band of the photoelectron spectrum, without spin–orbit coupling, though beyond about 20 eV a real band often breaks up into satellites. Levels that DFT puts deeper than 40 eV only keep DFT's energies, and are marked so. A level's make-up is Löwdin's, in the free atoms' orbitals. Each spin has levels of its own, which only roughly stand for the ion's multiplets.", "dipole_and_polarisability": "ωB97M-V without its VV10 term, in PySCF, with all electrons in x2c-TZVPPall and diffuse functions. The polarisability is the electronic part alone, from the dipole in small static fields."}, "checks_against_measurements": ["On 13 measured peak cross sections of main-group molecules (etchants, CO2 and halides of Si, Ga, Ge and Sn), BEB on Hartree–Fock's levels is off by a mean of 1.54 Å² (20.6%), and it misses the limits that were set beforehand (20% in values, 50% in their differences, and 85% of those with the right sign). Its mean signed error is -9.8%, and its largest is 3.71 Å². Its differences between related molecules are 38% off, and 10 of the 11 that are clearly not zero have the right sign. On those 13, BEB on G₀W₀'s levels is off by 22.7%, and misses the limits too. On 7 more (alcohols, oxides of nitrogen and C2H2), which are too few to judge, the two are off by 12.5% and 20.6%, or 16.1% and 19.5% with a rough value for SiMe4.", "The rates, and the cross sections away from the peak, aren't checked.", "On 240 measured photoelectron bands up to 20 eV, of 50 small closed-shell molecules with no metal (matched in order), G₀W₀ is off by a mean of 0.24 eV (1.6%) and at most 1.0 eV, which passes the limit of 3% that was set beforehand. On 58 measured first bands of closed shells, many with heavy atoms, G₀W₀ is off by a mean of 0.15 eV (1.3%) and at most 0.5 eV, which passes the limit of 3% that was set beforehand. Radicals' aren't checked.", "On 16 measured polarisabilities (of hydrides, halides, three metallocenes and OsO4), ωB97M-V is off by a mean of 0.31 Å³ (3.6%), which passes the limit of 6% that was set beforehand, as do its trends. It had no case like this one, so this counts as unchecked."], "vertical_ionisation_energy_eV": {"ωB97M-V": 7.37, "PBE0-D3(BJ)": 7.33, "r²SCAN-D4": 7.37, "B2GP-PLYP-D3(BJ)": 7.32, "CCSD(T)": 7.32}, "Hartree–Fock_orbitals_[binding_eV,kinetic_eV,electrons]": [[7.9, 20.6, 1, "moved to the ionisation energy"], [8.9, 40.9, 2], [10.7, 30.5, 1], [11.6, 33.9, 1], [12.5, 28.3, 1], [12.8, 33.0, 2], [13.2, 31.9, 2], [13.5, 27.1, 1], [13.8, 29.6, 2], [14.4, 30.3, 3], [14.7, 27.3, 1], [15.3, 29.0, 2], [16.7, 27.8, 3], [17.1, 26.9, 3], [21.0, 37.5, 2], [22.8, 36.0, 2], [25.7, 45.6, 2], [27.6, 110.9, 7], [27.6, 120.6, 3], [27.8, 60.3, 1], [27.9, 71.4, 1], [32.0, 47.0, 2], [97.1, 89.6, 6], [144.3, 59.7, 2], [305.5, 435.9, 8], [422.3, 601.9, 2]], "BEB_cross_section_Å²": {"8 eV": 0.112, "10 eV": 0.648, "12 eV": 1.36, "15 eV": 2.98, "20 eV": 6.67, "30 eV": 12.0, "50 eV": 16.5, "70 eV": 17.5, "100 eV": 17.1, "200 eV": 13.7, "500 eV": 8.18, "1000 eV": 5.01}, "its_peak": {"eV": 74, "Å²": 17.6}, "BEB_rate_coefficient_for_Maxwellian_electrons_m³_per_s": {"kT = 2 eV": {"value": 8e-16, "with_the_methods'_highest_and_lowest_ionisation_energies": [8e-16, 8.2e-16]}, "kT = 3 eV": {"value": 4.8e-15, "with_the_methods'_highest_and_lowest_ionisation_energies": [4.8e-15, 4.9e-15]}, "kT = 5 eV": {"value": 2.6e-14, "with_the_methods'_highest_and_lowest_ionisation_energies": [2.6e-14, 2.6e-14]}, "kT = 10 eV": {"value": 1.3e-13, "with_the_methods'_highest_and_lowest_ionisation_energies": [1.3e-13, 1.3e-13]}}, "on_G₀W₀'s_levels": {"G₀W₀_levels_[binding_eV,kinetic_eV,electrons,make-up]": [[7.5, 23.0, 1, "42% In 5p, 28% In 5s"], [7.9, 41.6, 2, "68% N 2p"], [10.1, 34.4, 1, "33% H 1s, 30% N 2p"], [10.7, 35.5, 1, "34% H 1s, 30% N 2p"], [12.0, 32.0, 2, "50% C 2p, 41% H 1s"], [12.3, 29.5, 1, "39% C 2p, 33% H 1s"], [12.4, 33.2, 2, "56% C 2p, 34% H 1s"], [12.9, 30.0, 3, "53% C 2p, 34% H 1s"], [13.4, 31.4, 2, "60% C 2p, 29% H 1s"], [13.8, 28.2, 2, "49% C 2p, 31% H 1s"], [14.2, 29.3, 2, "53% C 2p, 26% H 1s"], [15.5, 28.5, 4, "57% C 2p, 22% H 1s"], [15.8, 27.3, 2, "57% C 2p, 23% H 1s"], [18.8, 38.7, 2, "30% C 2p, 29% H 1s"], [20.4, 37.3, 2, "37% C 2s, 32% H 1s"], [22.6, 51.8, 2, "36% C 2s, 24% H 1s"], [24.1, 117.5, 9, "96% In 4d"], [24.2, 104.3, 1, "81% In 4d"], [24.3, 41.4, 2, "54% C 2s, 24% H 1s"], [27.1, 47.1, 2, "38% N 2s, 30% C 2s"], [84.7, 89.9, 6, "100% In 4p", "DFT's"], [127.9, 60.5, 2, "99% In 4s", "DFT's"], [279.6, 435.5, 8, "99% C 1s", "DFT's"], [391.4, 601.4, 2, "100% N 1s", "DFT's"]], "BEB_cross_section_Å²": {"8 eV": 0.0872, "10 eV": 0.807, "12 eV": 1.65, "15 eV": 3.79, "20 eV": 8.04, "30 eV": 14.0, "50 eV": 18.9, "70 eV": 19.8, "100 eV": 19.2, "200 eV": 15.3, "500 eV": 9.07, "1000 eV": 5.53}, "its_peak": {"eV": 72, "Å²": 19.8}, "BEB_rate_coefficient_for_Maxwellian_electrons_m³_per_s": {"kT = 2 eV": 9.9e-16, "kT = 3 eV": 5.9e-15, "kT = 5 eV": 3.2e-14, "kT = 10 eV": 1.5e-13}, "agreement": "Its first level, at 7.55 eV, is 2% above ωB97M-V's vertical ionisation energy without its spin–orbit shift. Its peak is 13% above that on Hartree–Fock's levels, and its rate at kT = 3 eV is 23% above theirs."}, "in_ωB97M-V": {"dipole_moment_D": 0.83, "mean_polarisability_Å³": 15.9}, "atoms_in_ωB97X-D3(BJ)_Å": "In 0.000 0.000 0.000; H -1.444 0.750 0.682; C 3.012 -0.366 -1.213; C 2.611 1.097 -1.321; N 1.320 1.374 -0.721; C 0.956 2.784 -0.710; C 0.597 3.361 -2.082; H 2.295 -1.016 -1.743; H 3.050 -0.690 -0.159; H 4.006 -0.536 -1.655; H 2.626 1.387 -2.391; H 3.386 1.721 -0.829; H 1.786 3.377 -0.272; H 0.095 2.922 -0.034; H 1.440 3.295 -2.787; H 0.315 4.424 -1.998; H -0.254 2.812 -2.519", "run_times": ["ωB97X-D3(BJ) relaxations of a neutral species, with its vibrations, and its single points in four functionals and with spin–orbit coupling, and its ions at that structure, its Hartree–Fock orbitals and its dipole in small fields, in PySCF (17 atoms): 956 s on 8 vCPUs (AMD EPYC).", "ωB97X-D3(BJ) single points of a neutral and its cation, with the neutral's Hartree–Fock orbitals and G0W0 levels, in PySCF (17 atoms): 84 s on 8 vCPUs (AMD EPYC)."]}